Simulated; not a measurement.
{"formula": "PdSiSe", "space_group": "Pca2_1", "property": "orbital make-up of the electronic states", "method": {"name": "r²SCAN, with Löwdin's projections of the states", "program": "our DFT code", "known_error": "In our tests on 61 crystals, our DFT code and VASP agreed within 0.05 eV on a centre and 1 point on a share nine times in ten, but another choice of orbitals often changes a share by 10 to 60% of itself, and typically moves a centre by 0.1 eV, or by 0.3 for an early metal's d and 0.7 for a metal's p."}, "notes": ["Our DFT code projects the states on free atoms' orbitals, made orthogonal by Löwdin's method, and our own script averages over energy, so counts and shares are approximate.", "A shell's centre is the mean energy of the middle 80% of its filled states, over all its element's atoms, and its marks are the means around their 10% and 90% points. Its count includes its share of the bonds, so a formally empty shell has one too.", "Energies are from the valence-band top, and states are counted down to −12 eV, or −17 for Si 3p and Se 4p. A shell may have gaps between its marks, so its centre is a mean and needn't be a level. Weight in a distant band can pull a mark far out, and the centre too.", "The shares of the highest filled and the lowest empty state are means over any states that are degenerate with them. Those within 0.3 eV can differ, since a flatter band nearby can outweigh that state.", "The rest of the states lies in shells that aren't named, such as most elements' outer s, or in no orbital, as between the atoms. Most metals' empty p shells aren't projected on, so their neighbours' counts and shares take in part of that weight.", "These states are calculated without spin–orbit coupling, which would split Se 4p."], "caution": "The crystal's structure or ground state is in some doubt; see the notes after the results.", "values": {"filled_shells": {"Pd 4d": {"electrons_per_atom": 9.0, "centre_eV": -3.81, "lower_mark_eV": -5.6, "upper_mark_eV": -2.4}, "Si 3p": {"electrons_per_atom": 2.4, "centre_eV": -3.5, "lower_mark_eV": null, "upper_mark_eV": -0.9}, "Se 4p": {"electrons_per_atom": 4.4, "centre_eV": -3.35, "lower_mark_eV": -6.6, "upper_mark_eV": -0.8}}, "shares_within_0.3_eV_of_the_valence_band_top_percent": {"Se 4p": 58, "Si 3p": 26, "Pd 4d": 9, "the rest": 7}, "shares_within_0.3_eV_of_the_conduction_band_bottom_percent": {"Pd 4d": 34, "Se 4p": 21, "Si 3p": 15, "the rest": 30}, "shares_of_the_highest_filled_state_percent": {"Se 4p": 56, "Si 3p": 34, "Pd 4d": 5, "the rest": 5}, "shares_of_the_lowest_empty_state_percent": {"Pd 4d": 40, "Se 4p": 14, "Si 3p": 9, "the rest": 37}}, "structure": {"cell": {"a": 5.959, "b": 6.101, "c": 5.897}, "sites": [["Pd", "4a", 0.0182, 0.2305, 0], ["Si", "4a", 0.109, 0.1248, 0.3851], ["Se", "4a", 0.1157, 0.6405, 0.1052]], "relaxed_in": "r²SCAN", "starting_structure": "a calculated one from the Alexandria database"}, "ground_state": {"method": "r²SCAN", "program": "our DFT code", "energy_above_hull_meV_per_atom": 137, "magnetic_order": "none"}, "notes_on_the_results": {"notes": ["Part of Si 3p lies far down, among the s bands, which pull its lower mark down to −8.5 eV, so that isn't given as a value.", "The remaining notes are on the crystal's structure and ground state.", "In r²SCAN, a gap as narrow as this crystal's is often half the real one, or less."]}, "run_times": {"this_property": ["Our DFT code, r²SCAN single point with density of states (12 atoms, 5×5×5 k-mesh, 900-point k-mesh for the density of states): 38 s on 16 vCPUs (AMD EPYC)."]}}